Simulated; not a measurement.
{"material": "amorphous Hf₆₀Ti₂₆Zr₁₄ oxide", "family": "amorphous high-κ oxides", "design": {"base": "Hf", "second": "Ti", "second_percent": 26, "third": "Zr", "third_percent": 14, "fourth": null, "fourth_percent": 0, "nitrogen": 0}, "nominal_atomic_percent": {"Hf": 20.0, "O": 66.67, "Ti": 8.67, "Zr": 4.67}, "method": "The learned potential PET-MAD-S 1.6 cooled 6 melts of about 100 atoms (starting temperature 4200 to 4500 K) at 93 to 98 K/ps, with its pressure corrected to DFT's, to 45% of their starting temperature, and then to 300 K in a few ps. r²SCAN+rVV10 then relaxed each glass's atoms and volume at 0 K. Springs kept the hot anions from pairing. So fast a quench leaves more disorder than a real glass has, and the composition may really crystallise or unmix. VASP then calculated the cells in r²SCAN+rVV10 at one k-point, without spin. A cell counts as relaxed if no force is over 0.15 eV/Å. A learned potential proposes how the ions follow a strain or a field, and directions in which it slides are pinned. That can leave one cell's modulus a fifth too high. The moduli are Voigt's averages, an upper bound. Neighbours are counted within 1.32 times the cation's usual distance to its three nearest anions, and their means are over the cations. The mean bond length averages each kind of bond's median. The formation energy is from the elements' crystals and molecules, whose runs had their own cutoff and k-meshes, with no correction. The electrons' responses are plain r²SCAN's. The spectrum is of independent electrons on a finer mesh, with the empty bands raised by HSE06's shift. Tauc's line is fitted where α is 30,000 to 200,000 per cm, and no gap is given where it ends well below the cells' lowest transitions. The index is at 633 nm, from ε∞ in a finite field, with that spectrum's dispersion.", "check_against_measurements": {"summary": "Against measurements on dense films and bulk glasses of oxides and oxynitrides, this method's mean error, and its root-mean-square error in a change, were: density 1% low and 5% (45 cases); Young's modulus 18% low and 21% (29 cases); index 1% high and 3% (34 cases); dielectric constant κ 3% low and 37% (76 cases); Tauc gap 13% low and 23% (31 cases, and 1 with no value). Over amorphous materials of all sorts, they were 1% high and 2% for 50 bond lengths, and 1% high and 13% for 53 coordination numbers. No formation energy or thermal conductivity was compared.", "properties": {"density": {"bar": "met", "least_change_taken_as_resolved": "12%"}, "Young's modulus": {"bar": "missed, with an error in a change of 21% (23% among films), against a bar of 11% and 64% for predicting no change", "least_change_taken_as_resolved": "26%"}, "refractive index": {"bar": "missed, with an error in a change of 4.1% among films, against a bar of 3.5% and 19% for predicting no change", "least_change_taken_as_resolved": "7%"}, "dielectric constant κ": {"bar": "missed, with an error in a change of 37% (45% among films), against a bar of 15% and 90% for predicting no change", "least_change_taken_as_resolved": "57%"}, "Tauc gap": {"bar": "missed, with an error in a change of 23%, against a bar of 9% and 39% for predicting no change", "least_change_taken_as_resolved": "26%"}, "mean bond length": {"bar": "missed, with an error in a change of 2.7% among films, against a bar of 2% and 22% for predicting no change", "least_change_taken_as_resolved": "4%"}, "mean coordination number": {"bar": "missed, with an error in a change of 13% (15% among films), against a bar of 10% and 69% for predicting no change", "least_change_taken_as_resolved": "17%"}}}, "density_g_per_cm3": {"mean": 7.366, "standard_error": 0.076, "cells": 6}, "youngs_modulus_gpa": {"mean": 137.214, "standard_error": 9.04, "cells": 4}, "refractive_index": {"mean": 2.153, "standard_error": 0.014, "cells": 4}, "static_dielectric_constant": {"mean": 20.869, "standard_error": 0.743, "cells": 4}, "tauc_gap_ev": {"mean": 4.411, "standard_error": 0.042, "cells": 4}, "mean_coordination": {"mean": 6.12, "standard_error": 0.049, "cells": 6}, "mean_bond_length_angstrom": {"mean": 2.062, "standard_error": 0.003, "cells": 6}, "formation_energy_ev_per_atom": {"mean": -3.601, "standard_error": 0.008, "cells": 6}, "reuss_lower_bound_on_youngs_modulus_gpa": 129.71, "neighbours": {"Hf": {"O": {"number": 6.408, "median_distance_angstrom": 2.101}}, "O": {"Hf": {"number": 1.922, "median_distance_angstrom": 2.101}, "Ti": {"number": 0.702, "median_distance_angstrom": 1.924}, "Zr": {"number": 0.435, "median_distance_angstrom": 2.112}}, "Ti": {"O": {"number": 5.404, "median_distance_angstrom": 1.924}}, "Zr": {"O": {"number": 6.214, "median_distance_angstrom": 2.112}}}, "spectrum": {"note": "Near and below the gap it includes the defect states that so fast a quench leaves.", "photon_energy_ev": [3.4, 3.9, 4.4, 4.9, 5.4, 5.9, 6.4, 6.9, 7.4], "epsilon_2": [0.0, 0.0, 0.025, 0.423, 1.429, 2.47, 3.038, 3.72, 4.473]}, "notes_on_the_results": {"remarks": ["Cell 2 gave no elastic constants. They came out unstable, which this method's noise can cause.", "Cell 5 gave no elastic constants. They came out unstable, which this method's noise can cause.", "HSE06's highest filled and lowest empty levels at Γ, which may be a defect's, lie 4.20, 4.60, 4.00, 4.53 eV apart in the cells. It puts the six levels on each side of the gap 1.22 eV further apart, on average, than r²SCAN does.", "Tauc's line is fitted to the cells' mean r²SCAN spectrum of independent electrons, raised by that much, where α is 30,000 to 200,000 cm⁻¹. α first reaches 10,000 cm⁻¹ at 4.65 eV and 100,000 cm⁻¹ at 5.25 eV.", "The cells' own indices are 2.158, 2.182, 2.154, 2.115, and those cells' mean density is 7.341 g/cm³."]}, "run_times": ["melt and quench on the learned potential PET-MAD-S 1.6 (with VASP's single points, to correct its pressure), 6 runs (99 to 102 atoms): 4,279 to 9,512 s each on 4 vCPUs (AMD EPYC).", "r²SCAN+rVV10 relaxation in VASP, 6 runs (99 to 102 atoms): 544 to 2,029 s each on 16 vCPUs (AMD EPYC, Intel Xeon).", "r²SCAN response to a field in VASP, 4 runs (99 to 102 atoms): 1,125 to 2,211 s each on 16 vCPUs (AMD EPYC, Intel Xeon).", "r²SCAN+rVV10 force constants in VASP, 4 runs (99 to 102 atoms): 729 to 1,182 s each on 16 vCPUs (AMD EPYC, Intel Xeon).", "r²SCAN+rVV10 elastic constants in VASP, 4 runs (99 to 102 atoms): 845 to 2,645 s each on 16 vCPUs (AMD EPYC).", "HSE06 levels in VASP, 4 runs (99 to 102 atoms): 178 to 307 s each on 16 vCPUs (AMD EPYC, Intel Xeon).", "r²SCAN optical spectrum in VASP, 4 runs (99 to 102 atoms): 771 to 1,187 s each on 16 vCPUs (AMD EPYC).", "r²SCAN+rVV10 elastic constants in VASP, with no result, 2 runs: 1,411 to 2,178 s each on 16 vCPUs (Intel Xeon)."]}